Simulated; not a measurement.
{"formula": "Sc3AsTe3", "space_group": "P2_1/m", "property": "band gap", "method": {"name": "HSE06, without phonons or spin–orbit coupling, but for the values that name the coupling", "program": "dft", "known_error": "In our tests HSE06 closed several narrow gaps, of up to 0.3 eV, and an optical one of 0.75 eV. A zero can also be false where the real crystal has a lower symmetry."}, "notes": ["The calculation keeps the crystal's symmetry, so it could miss a gap that needs orbitals or charges to order, or atoms to pair."], "values": {"band_gap_eV": 0.0, "band_gap_with_spin_orbit_eV": 0.0}, "structure": {"cell": {"a": 8.151, "b": 4.015, "c": 11.389, "beta": 89.94}, "sites": [["Sc", "2e", 0.1092, 0.25, 0.1213], ["Sc", "2e", 0.1294, 0.25, 0.6298], ["Sc", "2e", 0.6458, 0.25, 0.1307], ["As", "2e", 0.1215, 0.25, 0.8785], ["Te", "2e", 0.1302, 0.25, 0.372], ["Te", "2e", 0.6208, 0.25, 0.3744], ["Te", "2e", 0.6254, 0.25, 0.8739]], "relaxed_in": "r²SCAN+rVV10", "starting_structure": "a calculated one from the Alexandria database"}, "ground_state": {"method": "r²SCAN+rVV10", "program": "dft", "energy_above_hull_meV_per_atom": 48, "band_gap_eV": 0.0, "band_gap_with_spin_orbit_eV": 0.0, "magnetic_order": "none"}, "notes_on_the_results": {"notes": ["The valence and conduction bands overlap, by at least 0.46 eV.", "When HSE06 is made self-consistent with spin–orbit coupling, any gap is still under 0.05 eV."]}, "run_times": {"this_property": ["HSE06 single point with band energies (14 atoms, 48 k-points, bands at 4 k-points): 3.0 min on 32 vCPUs (AMD EPYC).", "HSE06+SOC single point with band energies (14 atoms, 48 k-points, bands at 1 k-point): 73 min on 16 vCPUs (AMD EPYC).", "Together these used 21 vCPU-hours."]}}